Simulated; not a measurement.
{"formula": "Rb2MnZr2Se6", "space_group": "C2/m", "property": "relaxed structure and formation energy", "method": {"name": "r²SCAN+rVV10", "program": "dft"}, "notes": ["A learned potential took the relaxation's first steps, and DFT finished it. No distortion of lower symmetry was looked for, except any that an order of spins or orbitals brings, so the crystal may be unstable against one.", "The hull is built from a list of measured and predicted phases of these elements, in the same method. Most of those were relaxed by a learned potential and then loosely by DFT, which in a few left the potential's cell as it was.", "In our tests the cohesive energies of 22 transition metals missed by 0.4 eV per atom on average, and a compound carries its elements' errors in proportion.", "A label such as Se1 counts that element's sites, in the structure's order.", "The formation energy is relative to bcc Rb, antiferromagnetic δ-Mn (lower in r²SCAN+rVV10 than its usual form), ω-Zr (lower in r²SCAN+rVV10 than its usual form) and trigonal Se.", "Our list of phases has no other structure of this formula, so none was compared.", "Its gap is called direct or indirect in the zone of the magnetic cell, which is twice as large as the crystal's primitive cell and folds its bands.", "Without a U, the gap in r²SCAN+rVV10 of a compound with moments on an open d shell can be several times too narrow.", "r²SCAN+rVV10 can choose the wrong magnetic order, or give one to a crystal that really has none."], "structure": {"cell": {"a": 6.749, "b": 11.661, "c": 8.356, "beta": 105.34}, "sites": [["Rb", "4g", 0, 0.1653, 0], ["Mn", "2c", 0, 0, 0.5], ["Zr", "4h", 0, 0.3329, 0.5], ["Se", "4i", 0.2787, 0, 0.3113], ["Se", "8j", 0.2308, 0.1673, 0.6876]], "relaxed_in": "r²SCAN+rVV10", "before_relaxation": {"source": "a calculated one from the Alexandria database", "space_group": "C2/m", "cell": {"a": 6.791, "b": 11.784, "c": 8.505, "beta": 105.41}, "sites": [["Rb", "4g", 0, 0.1656, 0], ["Mn", "2c", 0, 0, 0.5], ["Zr", "4h", 0, 0.3327, 0.5], ["Se", "4i", 0.2747, 0, 0.3152], ["Se", "8j", 0.2301, 0.1669, 0.6856]]}}, "values": {"formation_energy_eV_per_atom": -1.477, "energy_above_hull_meV_per_atom": 0, "cohesive_energy_eV_per_atom": 4.5, "band_gap_eV": 1.15, "gap_is_direct": true, "least_direct_gap_eV": 1.15, "density_g_per_cm3": 4.62, "volume_Å3_per_atom": 28.83, "magnetic_order": "antiferromagnetic", "kind_of_order_is_decided_in_this_method": true, "net_moment_μB_per_formula_unit": 0.0, "dimensions_of_bonding": 3, "is_polar": false, "nearest_neighbours_Å": {"Zr–Se": 2.7, "Mn–Se": 2.72, "Rb–Se": 3.38}, "neighbours": {"Rb": "6 Se at 3.38 Å", "Mn": "6 Se (4 at 2.72 and 2 at 2.76 Å) [MnSe₆ octahedron]", "Zr": "6 Se (4 at 2.70 and 2 at 2.71 Å) [ZrSe₆ octahedron]", "Se1": "2 Zr at 2.70 Å, 1 Mn at 2.76 Å and 2 Rb at 3.38 Å", "Se2": "2 Zr at 2.70 and 2.71 Å, 1 Mn at 2.72 Å and 2 Rb at 3.38 Å"}, "shortest_distances_of_other_pairs_Å": {"Rb–Rb": 3.86, "Mn–Zr": 3.88, "Zr–Zr": 3.89}, "lowest_mixture_of_other_formulas": [{"formula": "ZrSe2", "space_group": "P-3m1", "share_of_atoms": 0.364, "formation_energy_eV_per_atom": -1.57, "structure_is_from": "the Materials Project"}, {"formula": "Rb2ZrSe3", "space_group": "Cmcm", "share_of_atoms": 0.364, "formation_energy_eV_per_atom": -1.586, "structure_is_by_analogy": true}, {"formula": "Rb2Mn3Se4", "space_group": "Ibam", "share_of_atoms": 0.273, "formation_energy_eV_per_atom": -1.199, "structure_is_from": "the Materials Project"}], "energy_above_that_mixture_meV_per_atom": -2}, "notes_on_the_results": {"notes": ["Through its 6 Se, Mn shares edges with 6 Zr. Through its 6 Se, Zr shares edges with 3 Mn and 3 Zr. That count leaves out Rb."], "on_the_method": {"known_error": "On compounds with a large volume per atom in our tests, it missed measured formation enthalpies by 0.06 eV per atom and volumes by 1.7% on average. Its competing phases and elements may have used any of our builds. Put on one zero, their energies agreed within 0.13 meV per atom in nine of ten, but about one magnetic run in fifty ended in another state."}}, "run_times": {"relaxation_and_ground_state": ["The learned potential PET-OMat, first guess at the structure, which DFT may not use (11 atoms): 7 s on 4 vCPUs (AMD EPYC).", "r²SCAN+rVV10 single point, 6 runs (11 atoms, spin-polarised): from 14 s (30 k-points) to 29 s (32 k-points, light settings) on 4 vCPUs, summing to 2.5 min.", "r²SCAN+rVV10 single point, 8 runs (spin-polarised): from 8 s (22 atoms, 15 k-points, light settings) to 26 s (22 atoms, 72 k-points) on 16 vCPUs, summing to 2.3 min.", "r²SCAN+rVV10 relaxation (11 atoms, 30 k-points, spin-polarised, 5 steps): 21 s on 16 vCPUs (Intel Xeon).", "r²SCAN+rVV10 single point (22 atoms, 72 k-points, spin-polarised): 3.7 min on 16 vCPUs (Intel Xeon).", "r²SCAN+rVV10 single point with band energies, 2 runs (22 atoms, 72 k-points, spin-polarised): 47 s (bands at 16 k-points) and 2.5 min (bands at 100 k-points) on 16 vCPUs (Intel Xeon).", "Together these used 2.8 vCPU-hours."]}}